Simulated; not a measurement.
{"formula": "AuTi5N4", "space_group": "R-3m", "property": "optical response and colour of a metal", "method": {"name": "r²SCAN", "program": "dft", "known_error": "In our tests on 21 metals, its reflectance near 633 nm missed the measured one by 4 percentage points in the median, but by 19 to 28 in copper, TiN and AuAl₂, and in an earlier test by 38 in VN."}, "notes": ["The spectrum is that of independent particles, without local fields or spin–orbit coupling. The free electrons' damping isn't calculated, but taken as 0.1 eV. The transitions between bands are smeared by 0.1 eV, and their lifetimes, which would smooth peaks and dips, are left out.", "A reflectance is a flat surface's at normal incidence, and the colour is that of its mirror reflection in daylight. They and ε are means over polarisations. The film is free-standing and has that mean ε, and the sunlight is AM1.5G. The sphere is far smaller than the wavelength, and a value for a range is a mean over photon energy.", "The lowest plasmon is taken as the first energy at which ε₁ rises through zero with an ε₂ under 2, or under 5 if that zero is sharp. The strongest peak of energy loss can lie far higher. Over 8 eV ε₁ often grazes zero, so the plasmon can be many eV wide, and another zero could have counted. Its energy hasn't been tested against measurement."], "values": {"unscreened_plasma_energy_of_free_electrons_eV": 3.92, "least_unscreened_plasma_energy_over_polarisations_eV": 2.81, "polarisation_of_plasmon_and_onset": "across c", "lowest_plasmon_eV": 12.62, "interband_onset_eV": null, "reflectance_percent": {"450 nm": 49, "550 nm": 58, "633 nm": 68, "650 nm": 70}, "permittivity_at_633_nm": {"ε1": -9.8, "ε2": 10}, "interband_ε2": {"0.5 eV": 108, "0.75 eV": 75, "1 eV": 42, "1.25 eV": 36, "1.5 eV": 27, "2 eV": 10, "3 eV": 5.7, "5 eV": 7.2}, "plasmonic_quality_−ε1/ε2_at_633_nm": 0.93, "colour_CIELAB": {"L*": 81, "a*": 1, "b*": 10, "C*": 10}, "sunlight_absorbed_by_an_opaque_piece_percent": 34, "daylight_through_a_10_nm_film_percent": 37, "width_of_hyperbolic_range_eV": 0.0, "absorption_of_a_small_sphere_in_water_um2_per_um3": {"400 to 700 nm": 29, "700 to 1350 nm": 3.8}, "mean_interband_ε2_from_800_to_2500_nm": 54}, "structure": {"cell": {"a": 3.008, "c": 42.216}, "sites": [["Au", "3a", 0, 0, 0], ["Ti", "3b", 0, 0, 0.5], ["Ti", "6c", 0, 0, 0.1086], ["Ti", "6c", 0, 0, 0.28], ["N", "6c", 0, 0, 0.1953], ["N", "6c", 0, 0, 0.4128]], "relaxed_in": "r²SCAN", "starting_structure": "a calculated one, made by putting other elements into a structure from the Materials Project or the Crystallography Open Database and relaxing it with the learned potential PET-OMat"}, "ground_state": {"method": "r²SCAN", "program": "dft", "energy_above_hull_meV_per_atom": 30, "magnetic_order": "none"}, "notes_on_the_results": {"notes": ["The free electrons' plasma energy is 3.92 eV (4.4 across c and 2.8 along c). The plasmon is given for light polarised across c, where the crystal conducts best. That polarisation's ε₁ first rises through zero at 3.18 eV, but with an ε₂ of 6.4 that is too damped to count as a plasmon. The lowest zero that is sharp, or has little loss, is the plasmon at 12.62 eV.", "Up to 8 eV, the mean ε₂ of the transitions between bands has a local peak of 9.0 at 6.0 eV. For light polarised across c, the ε₂ of the transitions between bands is already over 1 at 0.3 eV, the lowest energy that is looked at, so no onset is given. A clear window, in which it stays under 1 just above the plasmon, is looked for only where the plasmon lies under 5 eV.", "At 633 nm, by axis, ε is −8.7 + 12i across c and −12 + 7.7i along c. Depending on the polarisation, it reflects 64% across c and 75% along c, a contrast of 12 points by the unrounded values.", "Between 0.5 and 5 eV, a small sphere of it in water absorbs with its most prominent peak at 2.96 eV, where its cross-section for each volume is 49 μm² per μm³ and ε is −1.3 + 4.9i for the polarisation that absorbs most. The sphere's plasmon needs ε₁ near −3.5 and a small ε₂.", "From 0.31 eV to 0.82 eV, ε₁ is negative for one polarisation and positive for another. But to count as hyperbolic it has to be larger in size than ε₂ in both, and no such range is 0.05 eV wide. Within that stretch it comes nearest at 0.48 eV, where ε is −70 + 135i across c and 16 + 101i along c."]}, "run_times": {"this_property": ["r²SCAN single point with independent-particle optics (10 atoms, 529 k-points, 113 bands, k·p interpolation between the k-points): 94 s on 4 vCPUs (AMD EPYC)."]}}